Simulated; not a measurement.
{"formula": "HgNpO2(TeO3)2", "space_group": "C2/m", "property": "Mössbauer parameters", "of": {"nucleus": "237Np"}, "method": {"name": "r²SCAN+rVV10", "program": "dft", "known_error": "In our tests its isomer shifts missed 6 measured ones by 6 mm/s on average, of a range of 92."}, "notes": ["The parameters are for atoms at rest. They are calculated with harder PAW data than usual. Velocities are for the γ ray of 59.54 keV. The coupling is eQVzz, for the ground level's tabulated quadrupole moment Q of +3886 mb (Stone, IAEA, INDC(NDS)-0833, 2021).", "The isomer shift is against NpAl₂, from the density at the nucleus by a straight line that is fitted to the measured shifts of 6 sites. So few sites, of which only one is in a metal, make the known error itself unsure. The one of Np(VI) was missed by 16 mm/s when it was left out of the fit. We haven't compared this nucleus's calculated couplings with measured ones.", "Spin–orbit coupling is left out, which can move the gradients at and beside Hg, Np and Te. In our tests it moved some heavy elements' by next to nothing, and Bi's in Bi₂Se₃ by over half.", "The gradients are those of the magnetic state, whose order, uneven filling of the orbitals or slight distortion can give a site a gradient or an asymmetry that the structure's symmetry forbids.", "The remaining notes are on the crystal's structure and ground state.", "A partly filled 5f shell has several states in r²SCAN, and a calculation can end in one that is up to 0.1 eV per atom above the lowest, with another gap and another ranking of the magnetic orders.", "The ground state's moments on neptunium are the spins alone, without the orbital moments that spin–orbit coupling brings. The real moments on neptunium, and their order, may be quite different, or they may vanish.", "r²SCAN puts the filled 5f levels of neptunium too high and the empty ones too low, so the real gap may be much wider than r²SCAN's, as it was by 1.5 to 2 eV in our tests of three dioxides.", "With spin–orbit coupling a gap in r²SCAN+rVV10 is usually too narrow, so it needn't be nearer the real one than the gap without.", "r²SCAN+rVV10 can choose the wrong magnetic order, or give one to a crystal that really has none."], "caution": "The crystal's structure or ground state is in some doubt; see the notes after the results.", "values": {"sites": {"Np": {"isomer_shift_mm_per_s": -53, "quadrupole_coupling_mm_per_s": null}}}, "structure": {"cell": {"a": 12.505, "b": 5.887, "c": 5.469, "beta": 112.15}, "sites": [["Hg", "2a", 0, 0, 0], ["Np", "2d", 0, 0.5, 0.5], ["Te", "4i", 0.216, 0, 0.7071], ["O", "4i", 0.1624, 0, 0.9879], ["O", "4i", 0.4356, 0, 0.1489], ["O", "8j", 0.1234, 0.2285, 0.4867]], "relaxed_in": "r²SCAN+rVV10", "starting_structure": "a calculated one from the Alexandria database"}, "ground_state": {"method": "r²SCAN+rVV10", "program": "dft", "energy_above_hull_meV_per_atom": 8, "magnetic_order": "antiferromagnetic", "kind_of_order_is_decided_in_this_method": false}, "notes_on_the_results": {"notes": ["At Np the calculation gives a quadrupole coupling eQVzz of +219.11 mm/s, from Vzz = +112 towards a neighbouring O and η = 0.10, with Vzz in 10²¹ V/m².", "No quadrupole coupling is given as a value, since the f shell may be partly filled, and this calculation can't be relied on for which of its orbitals are filled.", "No hyperfine field is given, since at Np it usually comes mostly from the 5f electrons' orbital moment, which needs spin–orbit coupling.", "The remaining notes are on the crystal's structure and ground state.", "The magnetic order is undecided, since the lowest states are too close to rank with confidence."]}, "run_times": {"this_property": ["r²SCAN+rVV10 single point with electric field gradients (24 atoms, 120 k-points, spin-polarised, 800 eV cutoff): 2.1 min on 16 vCPUs (Intel Xeon)."]}}